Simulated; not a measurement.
{"formula": "LiCaCeCl6", "space_group": "P-31c", "property": "orbital make-up of the electronic states", "method": {"name": "r²SCAN+U (U = 1 eV on Ce), with Löwdin's projections of the states", "program": "dft", "known_error": "We haven't tested it with a U on an f shell, and without a U another choice of orbitals often changes a share by 10 to 60% of itself, and typically moves a centre by 0.1 eV, or by 0.3 for an early metal's d and 0.7 for a metal's p."}, "notes": ["The DFT code projects the states on free atoms' orbitals, made orthogonal by Löwdin's method, and our own script averages over energy, so counts and shares are approximate.", "A shell's centre is the mean energy of the middle 80% of its filled states, over all its element's atoms, and its marks are the means around their 10% and 90% points. Its count includes its share of the bonds, so a formally empty shell has one too.", "Energies are from the valence-band top, and states are counted down to −12 eV, or −17 for Ce 5d and Cl 3p. A shell may have gaps between its marks, so its centre is a mean and needn't be a level. Weight in a distant band can pull a mark far out, and the centre too.", "The U lowers the filled states of the shell that it acts on and raises the empty ones, so these figures depend on its size.", "The shares of the highest filled and the lowest empty state are means over any states that are degenerate with them. Those within 0.3 eV can differ, since a flatter band nearby can outweigh that state.", "The rest of the states lies in shells that aren't named, such as most elements' outer s, or in no orbital, as between the atoms. Most metals' empty p shells aren't projected on, so their neighbours' counts and shares take in part of that weight.", "The empty d shell of Ca is projected on for the shares, and not for the counts.", "The d shells of Ca and Ce are wide enough to take in part of the neighbours' states, so their weight in the filled states can be too high.", "These states are calculated without spin–orbit coupling, which would split Ce 4f.", "The remaining notes are on the crystal's structure and ground state.", "In our tests on UO₂, CeO₂ and CeF₃, the gap in r²SCAN+U was about 1 to 3 eV too narrow (against the measured gaps in Chen and Kaltsoyannis, J. Phys. Chem. C 126, 11426, 2022; Lukens et al., Chemical Science, 2023; and Itoh et al., Journal of Luminescence, 2009).", "r²SCAN+U can choose the wrong magnetic order, or give one to a crystal that really has none."], "caution": "The crystal's structure or ground state is in some doubt; see the notes after the results.", "structure": {"cell": {"a": 6.736, "c": 12.21}, "sites": [["Li", "2c", "1/3", "2/3", 0.25], ["Ca", "2b", 0, 0, 0], ["Ce", "2d", "2/3", "1/3", 0.25], ["Cl", "12i", 0.0199, 0.3486, 0.1273]], "relaxed_in": "r²SCAN+U (U = 1 eV on Ce)", "starting_structure": "a calculated one from the Alexandria database"}, "values": {"filled_shells": {"Ce 5d": {"electrons_per_atom": 1.5, "centre_eV": null, "lower_mark_eV": null, "upper_mark_eV": -2.6}, "Ce 4f": {"electrons_per_atom": 1.2, "centre_eV": -0.18, "lower_mark_eV": -2.5, "upper_mark_eV": 0.0}, "Cl 3p": {"electrons_per_atom": 5.6, "centre_eV": -3.0, "lower_mark_eV": -4.0, "upper_mark_eV": -2.1}}, "shares_within_0.3_eV_of_the_valence_band_top_percent": {"Ce 4f": 100}, "shares_within_0.3_eV_of_the_conduction_band_bottom_percent": {"Ce 4f": 96, "Cl 3p": 3, "the rest": 1}, "shares_of_the_highest_filled_state_percent": {"Ce 4f": 100}, "shares_of_the_lowest_empty_state_percent": {"Ce 4f": 95, "Cl 3p": 2, "Ca 3d": 1, "the rest": 1}, "other_spins_edge_below_the_valence_band_top_eV": 1.89, "other_spins_edge_above_the_conduction_band_bottom_eV": 0.85, "top_and_bottom_have_opposite_spins": false}, "ground_state": {"method": "r²SCAN+U", "program": "dft", "energy_above_hull_meV_per_atom": 44, "magnetic_order": "ferromagnetic", "kind_of_order_is_decided_in_this_method": false}, "notes_on_the_results": {"notes": ["Part of Ce 5d lies far down, among the s bands, which pull its lower mark down to −15.2 eV, and can pull its centre too, which comes out at −5.18 eV, so neither is given as a value.", "The remaining notes are on the crystal's structure and ground state.", "The magnetic order is undecided, since the lowest states are too close to rank with confidence.", "The electrons with a U may settle in several states, and this is the lowest that a search found in this cell."]}, "run_times": {"this_property": ["r²SCAN+U single point with density of states, 2 runs (18 atoms, 75 k-points, 500-point k-mesh for the density of states, spin-polarised): 78 s to 3.3 min each on 16 vCPUs (Intel Xeon).", "Of these, the runs added for the analysis of the shells (methods run: r²SCAN+U) used 21 vCPU-minutes.", "Of these, the runs added for the analysis of the band edges (methods run: r²SCAN+U) used 53 vCPU-minutes.", "A calculation may also rest on runs that weren't added for it."]}}